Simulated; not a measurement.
{"formula": "K2Tl2CdF6", "space_group": "C2/m", "property": "spin–orbit splittings at the band edges", "method": {"name": "r²SCAN with spin–orbit coupling", "program": "dft", "known_error": "In our tests on 11 semiconductors with no atom heavier than tellurium, r²SCAN's split-off energies were typically 5% under the measured ones (in Carrier and Wei, arXiv:cond-mat/0403409), while its gaps are usually too narrow, and its spin splittings have had only one test against measurement (Sakano et al., arXiv:1205.3005)."}, "notes": ["The bands, and so the gap, were made self-consistent with spin–orbit coupling, with no atom moved.", "The crystal has an inversion, which with time reversal keeps every level twofold, so no band's spins are split.", "Coordinates of k are in the reciprocal axes of the conventional cell.", "The remaining notes are on the crystal's structure and ground state.", "Without spin–orbit coupling, the gap in r²SCAN of a halide of Tl or Pb is typically about 10% too narrow.", "With spin–orbit coupling a gap in r²SCAN is usually too narrow, so it needn't be nearer the real one than the gap without."], "structure": {"cell": {"a": 6.607, "b": 10.9, "c": 6.489, "beta": 107.33}, "sites": [["K", "4g", 0, 0.3442, 0], ["Tl", "4h", 0, 0.1749, 0.5], ["Cd", "2a", 0, 0, 0], ["F", "4i", 0.1997, 0, 0.7687], ["F", "8j", 0.2002, 0.1502, 0.1929]], "relaxed_in": "r²SCAN", "starting_structure": "a calculated one from the Alexandria database"}, "values": {"r²SCAN_gap_without_the_coupling_eV": 4.01, "r²SCAN_gap_with_the_coupling_eV": 3.85, "valence_top_at": "zone-boundary point k = (0, 0, 0.5)", "conduction_bottom_at": "near k = (0.22, 0.99, −0.11)", "valence_spin_splitting_meV": 0, "valence_spin_splitting_coefficient_α_eV_Å": 0, "conduction_spin_splitting_meV": 0, "conduction_spin_splitting_coefficient_α_eV_Å": 0}, "ground_state": {"method": "r²SCAN", "program": "dft", "energy_above_hull_meV_per_atom": 46, "magnetic_order": "none"}, "notes_on_the_results": {"notes": ["Without the coupling, neither edge is a threefold level that lies clear of the other bands, so no split-off energy is given."]}, "run_times": {"this_property": ["r²SCAN+SOC single point with band energies (11 atoms, 45 k-points, with a search for the band edges over many further k-points): 18 s on 16 vCPUs (Intel Xeon)."]}}